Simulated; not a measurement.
{"formula": "FrMgBr3", "space_group": "P6_3/mmc", "property": "band gap", "method": {"name": "HSE06, without phonons or spin–orbit coupling, but for the values that name the coupling", "program": "dft"}, "notes": ["The change that spin–orbit coupling makes to the gap is from HSE06 made self-consistent with it.", "The remaining notes are on the crystal's structure and ground state.", "Nearly all the compounds of Fr from which the hull is built are copies of like elements' compounds, so a missing competing phase is likelier than usual."], "values": {"band_gap_eV": 5.3, "gap_type": "direct", "valence_top_at": "Γ", "conduction_bottom_at": "Γ", "least_direct_gap_eV": 5.3, "band_gap_with_spin_orbit_eV": 5.22, "least_direct_gap_with_spin_orbit_eV": 5.22}, "structure": {"cell": {"a": 7.637, "c": 6.469}, "sites": [["Fr", "2c", "1/3", "2/3", 0.25], ["Mg", "2a", 0, 0, 0], ["Br", "6h", 0.8396, 0.6792, 0.25]], "relaxed_in": "r²SCAN+rVV10", "starting_structure": "a guess, made by putting other elements into another crystal's structure, with its cell estimated from like compounds, by learned potentials and a fit to DFT's volumes"}, "ground_state": {"method": "r²SCAN+rVV10", "program": "dft", "energy_above_hull_meV_per_atom": 0, "band_gap_eV": 4.79, "band_gap_with_spin_orbit_eV": 4.77, "magnetic_order": "none"}, "notes_on_the_results": {"on_the_method": {"known_error": "In our tests on ten ionic halides to which it gave 4 to 6 eV, HSE06 was 1.1 to 2.6 eV narrower than the measured band gap."}}, "run_times": {"this_property": ["HSE06 single point with band energies (10 atoms, 3×3×3 k-mesh, bands at 4 k-points): 15 s on 16 vCPUs (Intel Xeon).", "HSE06 single point (10 atoms, 3×3×3 k-mesh): 9 s on 16 vCPUs (Intel Xeon).", "HSE06+SOC single point (10 atoms, 3×3×3 k-mesh): 3.0 min on 32 vCPUs (Intel Xeon).", "Together these used 1.7 vCPU-hours."]}}